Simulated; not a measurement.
{"formula": "BaV6O11", "space_group": "P6_3mc", "property": "relaxed structure and ground state", "method": {"name": "PBE+D3", "program": "dft", "in_general": "The crystal is relaxed with density functional theory in a plane-wave PAW code, using PBE+D3, with spin. That is PBE, a GGA functional, with the D3(BJ) correction for dispersion forces. DFT starts from a learned potential's guess (PET-MAD or PET-OMat) where that lies near the starting structure, and from the starting structure too where the guess goes far. A few collinear magnetic orders are tried wherever a moment survives, and the relaxation keeps the starting symmetry unless such an order lowers it. All this is at 0 K, for perfectly ordered crystals, without zero-point energy, spin–orbit coupling or a Hubbard U.", "caveats": ["The ground state's runs didn't search the filling of the open d or f shell, so a state of lower energy, perhaps with a gap, may have been missed."]}, "values": {"volume_Å3_per_atom": 10.45, "density_g_per_cm3": 5.46, "formation_energy_eV_per_atom": -2.448, "band_gap_eV": 0.0, "magnetic_order": "antiferromagnetic", "net_spin_moment_μB_per_formula_unit": 0.0, "largest_atomic_spin_moment_μB": 1.16}, "structure": {"cell": {"a": 5.694, "c": 13.398}, "sites": [["Ba", "2b", "1/3", "2/3", 0], ["V", "2a", 0, 0, 0.0947], ["V", "2a", 0, 0, 0.3896], ["V", "2b", "1/3", "2/3", 0.4621], ["V", "6c", 0.4796, 0.5204, 0.7368], ["O", "2b", "1/3", "2/3", 0.3232], ["O", "2b", "1/3", "2/3", 0.6375], ["O", "6c", 0.1532, 0.8468, 0.4896], ["O", "6c", 0.169, 0.831, 0.1617], ["O", "6c", 0.1703, 0.8297, 0.8223]], "relaxed_in": "PBE+D3", "starting_structure": "a calculated one from the Materials Project", "before_relaxation": {"space_group": "P6_3/mmc", "cell": {"a": 5.818, "c": 13.258}, "sites": [["Ba", "2c", "1/3", "2/3", 0.25], ["V", "2d", "1/3", "2/3", 0.75], ["V", "4e", 0, 0, 0.1467], ["V", "6g", 0.5, 0, 0], ["O", "4f", "1/3", "2/3", 0.5859], ["O", "6h", 0.8505, 0.701, 0.25], ["O", "12k", 0.1703, 0.3406, 0.0788]]}}, "notes_on_the_results": {"notes": ["Relaxed BaV₆O₁₁: space group P6_3mc, 36 atoms in the primitive cell, 10.45 Å³ per atom, 5.46 g/cm³", "The crystal began in space group P6_3/mmc with 36 atoms in the primitive cell, and lost some of that symmetry.", "Neighbours: Ba has 12 O (3 at 2.71, 6 at 2.85 and 3 at 2.87 Å) [BaO₁₂ anticuboctahedron]. V1 and V2 have 6 O at 1.89 to 2.07 Å [VO₆ octahedron, angles 79 to 99°]. V3 has 5 O (3 at 1.81, 1 at 1.86 and 1 at 2.35 Å) [distorted VO₅ trigonal bipyramid]. V4 has 6 O at 1.91 to 2.18 Å and 2 V at 2.50 Å [VO₆ octahedron, uneven bonds, angles 80 to 99°]. O1 has 4 V (1 at 1.86 and 3 at 2.18 Å). O2 has 4 V (3 at 1.96 and 1 at 2.35 Å). O3 has 3 V (1 at 1.81, 1 at 2.02 and 1 at 2.07 Å) and 2 Ba at 2.85 Å. O4 has 3 V (1 at 1.89 and 2 at 2.01 Å) and 1 Ba at 2.71 Å. O5 has 3 V at 1.91 Å and 1 Ba at 2.87 Å. The shortest Ba–V distance is 3.33 Å.", "Formation energy: −2.448 eV per atom, from bcc Ba (space group Im-3m), bcc V (space group Im-3m) and O₂ molecules.", "Magnetism: antiferromagnetic, with no net moment. Spins are parallel out to 3.74 Å, and opposed in all of the V1–V2 pairs at 3.95 Å and in none of the V1–V1 pairs at 5.69 Å. The spins form (001) layers 1.0 to 4.0 Å apart, three up and three down. The pairs that O bridges at over 140° are V–O–V at 3.74 Å (149°), all parallel. The moments within atomic spheres, whose radii are about 0.4 of each atom's shortest bond and so grow with it, are V3 ±0.85, V2 ±1.16, V1 ±1.02, V4 ±0.04 μB.", "This is the lowest state found from 25 collinear starts. On one structure from earlier in the search, far from the final one, rougher runs with fewer k-points give the states these energies in meV per magnetic atom, by the share of V–V pairs that are opposed: none at 2.73 Å, 2/3 at 2.85 Å, none at 3.57 Å and none at 3.94 Å (0.8 to 1.2 μB on V), −22; parallel (1.0 to 1.3 μB on V), 0; none at 2.73 Å, 2/3 at 2.85 Å, none at 3.57 Å and all at 3.94 Å (0.9 to 1.2 μB on V), +2.0; all at 2.73 Å, 2/3 at 2.85 Å, half at 3.57 Å and none at 3.94 Å (0.8 to 1.2 μB on V), +8.3. The order that ends lowest has none at 2.73 Å, none at 3.57 Å and all at 3.94 Å opposed. With each relaxed and with the full k-points, this state lies 38 meV per magnetic atom below parallel spins. The list leaves out further states, from +13.1 up. The atoms that count as magnetic here are half of the V.", "The V ions lie on a symmetry axis with their d level partly filled, and no run started from a Jahn–Teller distortion that alternates from ion to ion. So PBE+D3 could have missed a gap that needs such a distortion, or an order of the orbitals or charges.", "Band gap (PBE+D3): none, so it is a metal. The density of states at the Fermi level, averaged over about 0.1 eV, is 0.62 per eV per atom."]}, "run_times": {"this_calculation": ["The learned potential PET-OMat, first guess at the structure, which DFT may not use (36 atoms): 14 s on 4 vCPUs (Intel Xeon).", "PBE+D3 single point, 12 runs (36 atoms): from 11 s (75 k-points, light settings) to 49 s (75 k-points, spin-polarised, light settings) on 4 vCPUs, summing to 5.3 min.", "PBE+D3 single point, 23 runs (spin-polarised): from 8 s (36 atoms, 108 k-points, light settings) to 3.3 min (72 atoms, 200 k-points) on 16 vCPUs, summing to 16 min.", "PBE+D3 relaxation, 10 runs (spin-polarised): from 19 s (36 atoms, 147 k-points, 6 steps) to 9.2 min (36 atoms, 147 k-points, 22 steps) on 16 vCPUs, summing to 26 min.", "PBE+D3 single point (36 atoms, 75 k-points, spin-polarised, light settings): 8.5 min on 4 vCPUs (Intel Xeon).", "PBE+D3 single point (72 atoms, 50 k-points, spin-polarised, light settings): 8.5 min on 16 vCPUs (AMD EPYC).", "PBE+D3 single point with band energies (36 atoms, 324 k-points, bands at 99 k-points, spin-polarised): 3.2 min on 16 vCPUs (Intel Xeon).", "s-dftd3, D3 dispersion energies at several volumes (36 atoms): 1 s on 4 vCPUs (Intel Xeon).", "Together these used 15 vCPU-hours."]}}